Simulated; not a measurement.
{"formula": "CaLaNi2", "space_group": "R3m", "property": "electric field gradients and quadrupole couplings", "method": {"name": "r²SCAN+rVV10", "program": "our DFT code", "known_error": "In our tests on 74 crystals, none a known magnet or with a U, 83 quadrupole couplings lay typically 10% from the measured ones, but small ones can be far off, and in four salts with nearly degenerate d orbitals Fe's Mössbauer splittings were mostly 1.6 to 3 times too large."}, "notes": ["The gradients are for atoms at rest. Vzz is the tensor's principal value of largest size. A coupling is the size of eQVzz/h, for the isotope's tabulated quadrupole moment Q (Stone, IAEA, INDC(NDS)-0833, 2021). A site's number counts its element's sites in the structure's order.", "The gradients are those of the magnetic state, whose order, uneven filling of the orbitals or slight distortion can give a site a gradient or an asymmetry that the structure's symmetry forbids. Where it makes a site's atoms differ, the largest is given. An NQR line leaves out the hyperfine field of that order, which would split it."], "caution": "Some of these results are doubtful; see the notes after them.", "structure": {"cell": {"a": 4.02, "c": 21.849}, "sites": [["Ca", "3a", 0, 0, 0], ["La", "3a", 0, 0, 0.1699], ["Ni", "3a", 0, 0, 0.4218], ["Ni", "3a", 0, 0, 0.7554]], "relaxed_in": "r²SCAN+rVV10", "starting_structure": "a calculated one from the Alexandria database"}, "values": {"sites": {"Ca": {"Vzz_1e21_V_per_m2": -1.24, "asymmetry": 0.0, "isotope": "43Ca", "quadrupole_coupling_size_MHz": 1.22, "highest_NQR_line_MHz": 0.262}, "La": {"Vzz_1e21_V_per_m2": -4.89, "asymmetry": 0.0, "Vzz_axis": "along c", "isotope": "139La", "quadrupole_coupling_size_MHz": 24.4, "highest_NQR_line_MHz": 5.22}, "Ni1": {"Vzz_1e21_V_per_m2": 0.55, "asymmetry": 0.0, "isotope": "61Ni", "quadrupole_coupling_size_MHz": 2.15, "highest_NQR_line_MHz": 1.07}, "Ni2": {"Vzz_1e21_V_per_m2": 0.71, "asymmetry": 0.0, "isotope": "61Ni", "quadrupole_coupling_size_MHz": 2.77, "highest_NQR_line_MHz": 1.38}}}, "ground_state": {"method": "r²SCAN+rVV10", "program": "our DFT code", "energy_above_hull_meV_per_atom": 53, "magnetic_order": "antiferromagnetic", "kind_of_order_is_decided_in_this_method": false}, "notes_on_the_results": {"notes": ["The gradient at Ni1 and Ni2 is less sure than the known error says. In our repeats of gradients over 0.3 × 10²¹ V/m² that passed our other checks, our DFT code's and VASP's sizes differed by over a quarter at 17 of 48 sites of Ni and 12 of 44 of Ir, against 4% of all others.", "At Ca, Ni1 and Ni2, a coarser mesh of k-points may change the gradient by up to a quarter, or by 0.04 × 10²¹ V/m² where it is small.", "The remaining notes are on the crystal's structure and ground state.", "The magnetic order is undecided, since the lowest states are too close to rank with confidence. DFT often gives a metal weak moments that the real one lacks, so this one's may not be real."]}, "run_times": {"this_property": ["Our DFT code, r²SCAN+rVV10 single point with electric field gradients, 2 runs (8 atoms, spin-polarised): 2.7 min (1,024 k-points) and 3.8 min (2,000 k-points) on 16 vCPUs."]}}